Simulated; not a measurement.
{"formula": "MnGe", "space_group": "P2_13", "property": "shifts of the vibrations at Γ with pressure", "method": {"name": "harmonic modes at Γ, from force constants by displacements in r²SCAN, in cells with 2% less and more volume, with the shape and atoms relaxed, in the same magnetic order", "program": "The DFT code, with our own scripts for the modes and their slopes", "known_error": "In our only test on a metal, Sb, the slope was nearly twice the measured one, while in 14 insulators without moments, half of 62 measured slopes, all under 10 cm⁻¹ per GPa, were met within 0.4."}, "notes": ["A Grüneisen parameter is −d ln ν/d ln V, and a slope is that times the frequency over the bulk modulus, both at zero pressure and 0 K.", "In our tests, two codes' Grüneisen parameters differed by up to 0.15 for lines above 170 cm⁻¹, and mostly by up to 0.4 for those from 90 to 150, and none under 90 was compared. For a line near 90 cm⁻¹ that pressure softens fast, they were −5.9 and −4.4.", "The magnetic order lowers the symmetry, and so splits some lines. Their means are given.", "The k-points can move a metal's low modes far: in our tests a denser mesh raised one by half in one metal, and made a large imaginary one real in another.", "The remaining notes are on the crystal's structure and ground state.", "A real form can lie above another if it is made at high pressure or temperature. DFT can also misrank two forms, as r²SCAN puts rutile above anatase, and hcp Co above bcc.", "A non-collinear magnetic order, of which none was calculated, may be lower.", "r²SCAN can give a metal moments that are too large, or that the real one lacks, and can choose the wrong order.", "r²SCAN's large moments on Mn made several metals' volumes over 5% too large in our tests."], "caution": "Some of these results are doubtful; see the notes after them.", "values": {"highest_mode_slope_cm-1_per_GPa": 6.1, "highest_mode_gruneisen_parameter": 1.75, "least_gruneisen_parameter_of_modes_from_50_cm-1": 1.75, "modes": [{"frequency_cm-1": 109, "symmetry": "E", "allowed_in": "Raman", "gruneisen_parameter": 1.9, "slope_cm-1_per_GPa": 2.7, "kinetic_energy_and_motion": "Ge 76%, Mn 24%"}, {"frequency_cm-1": 119, "symmetry": "T", "allowed_in": "Raman and infrared", "gruneisen_parameter": 2.1, "slope_cm-1_per_GPa": 3.2, "kinetic_energy_and_motion": "Ge 67%, Mn 33%"}, {"frequency_cm-1": 137, "symmetry": "T", "allowed_in": "Raman and infrared", "gruneisen_parameter": 2.2, "slope_cm-1_per_GPa": 3.9, "kinetic_energy_and_motion": "Ge 76%, Mn 24%"}, {"frequency_cm-1": 187, "symmetry": "A", "allowed_in": "Raman", "gruneisen_parameter": 2.0, "slope_cm-1_per_GPa": 4.9, "kinetic_energy_and_motion": "Mn 60%, Ge 40%; stretches Mn–Ge"}, {"frequency_cm-1": 197, "symmetry": "T", "allowed_in": "Raman and infrared", "gruneisen_parameter": 1.98, "slope_cm-1_per_GPa": 5.1, "kinetic_energy_and_motion": "Mn 74%, Ge 26%; stretches Mn–Ge"}, {"frequency_cm-1": 201, "symmetry": "E", "allowed_in": "Raman", "gruneisen_parameter": 2.12, "slope_cm-1_per_GPa": 5.5, "kinetic_energy_and_motion": "Mn 76%, Ge 24%; stretches Mn–Ge"}, {"frequency_cm-1": 208, "symmetry": "A", "allowed_in": "Raman", "gruneisen_parameter": 1.82, "slope_cm-1_per_GPa": 4.9, "kinetic_energy_and_motion": "Ge 60%, Mn 40%"}, {"frequency_cm-1": 219, "symmetry": "T", "allowed_in": "Raman and infrared", "gruneisen_parameter": 1.98, "slope_cm-1_per_GPa": 5.7, "kinetic_energy_and_motion": "Mn 79%, Ge 21%; stretches Mn–Ge"}, {"frequency_cm-1": 269, "symmetry": "T", "allowed_in": "Raman and infrared", "gruneisen_parameter": 1.75, "slope_cm-1_per_GPa": 6.1, "kinetic_energy_and_motion": "Ge 54%, Mn 46%; stretches Mn–Ge"}], "bulk_modulus_GPa": 77}, "measured": ["Measured: bulk modulus 106 GPa (cubic B20, powder, neutron diffraction under pressure)."], "structure": {"cell": {"a": 4.855}, "sites": [["Mn", "4a", 0.3619, 0.3619, 0.3619], ["Ge", "4a", 0.6558, 0.6558, 0.6558]], "relaxed_in": "r²SCAN", "starting_structure": "a calculated one from the Materials Project"}, "ground_state": {"method": "r²SCAN", "program": "dft", "energy_above_hull_meV_per_atom": 88, "magnetic_order": "antiferromagnetic"}, "notes_on_the_results": {"notes": ["If it's really a metal, free electrons largely hide the infrared lines.", "A separate calculation of its harmonic spectrum, by frozen waves, found no imaginary mode at its own wavevectors.", "The remaining notes are on the crystal's structure and ground state.", "Another structure of this formula, one built by analogy with a form of NiGe, in space group P6_3/mmc, lies 57 meV per atom below the crystal.", "In its magnetic order, a distortion strains the crystal by up to 1.0% and shifts atoms by up to 0.04 Å, which is averaged out in the structure that is given."]}, "run_times": {"this_property": ["r²SCAN relaxation in a fixed cell, 7 runs (16 atoms, 350 k-points, spin-polarised): from 43 s (1 step) to 1.7 min (4 steps) on 16 vCPUs (AMD EPYC), summing to 9.2 min.", "r²SCAN finite-difference Γ-point phonons with their ground state, 3 runs (16 atoms, 350 k-points, spin-polarised): 83 min to 1.7 h each on 16 vCPUs (AMD EPYC), summing to 4.6 h.", "Together these used 76 vCPU-hours."]}}